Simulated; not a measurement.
{"formula": "NpNF", "space_group": "Pmmn", "property": "refractive index and optical absorption", "method": {"name": "r²SCAN by independent particles, moved to HSE06's gap, without excitons, local fields, phonons or spin–orbit coupling", "program": "dft", "known_error": "We have no test on magnets, and in our tests on 54 other crystals with direct gaps over 1.2 eV, it missed the refractive index measured below the gap by 3% on average."}, "notes": ["Spin–orbit coupling, which is left out, splits a partly filled f shell, and may change the gap and this spectrum markedly.", "The onsets share the error of HSE06's gap. We have no test on such magnets, and in our tests on four magnetic dioxides of actinides HSE06 missed the measured gap by 0.3 eV on average.", "The remaining notes are on the crystal's structure and ground state.", "A partly filled 5f shell has several states in r²SCAN, and a calculation can end in one that is up to 0.1 eV per atom above the lowest, with another gap and another ranking of the magnetic orders. An order of the 5f electrons can distort a crystal far more here than it really does: in our tests it strained a cubic one by 3.5%.", "The ground state's moments on neptunium are the spins alone, without the orbital moments that spin–orbit coupling brings. The real moments on neptunium, and their order, may be quite different, or they may vanish.", "r²SCAN puts the filled 5f levels of neptunium too high and the empty ones too low, so the real gap may be much wider than r²SCAN's, as it was by 1.5 to 2 eV in our tests of three dioxides.", "r²SCAN can choose the wrong magnetic order, or give one to a crystal that really has none."], "caution": "Some of these results are doubtful; see the notes after them.", "values": {"refractive_index_at_long_wavelengths": 2.69, "electronic_permittivity": 7.22, "refractive_index_at_589_nm": 3.22, "refractive_index_at_589_nm_by_polarisation": {"along a": 3.52, "along b": 3.53, "along c": 2.74}, "birefringence_at_long_wavelengths": 0.484, "birefringence_at_589_nm": 0.793, "abbe_number": null, "onset_of_direct_absorption_at_1_per_μm_eV": 1.87, "onset_above_band_gap_eV": 0.08, "onset_of_direct_absorption_at_10_per_μm_eV": 1.92, "direct_absorption_at_589_nm_per_μm": 31, "efficiency_of_an_ideal_solar_cell_0.5_μm_thick_by_direct_absorption_percent": 24.5}, "structure": {"origin_choice": 2, "cell": {"a": 3.833, "b": 3.946, "c": 5.738}, "sites": [["Np", "2a", 0.25, 0.25, 0.2016], ["N", "2b", 0.25, 0.75, 0.0163], ["F", "2b", 0.25, 0.75, 0.5206]], "relaxed_in": "r²SCAN", "starting_structure": "a guess, made by putting other elements into another crystal's structure, and relaxing or resizing it with learned potentials"}, "ground_state": {"method": "r²SCAN", "program": "dft", "energy_above_hull_meV_per_atom": 0, "magnetic_order": "ferromagnetic", "kind_of_order_is_decided_in_this_method": false}, "notes_on_the_results": {"notes": ["Every transition is moved up by 1.49 eV, which makes the least direct gap 1.83 eV, as in HSE06. The band gap in HSE06 is 1.79 eV, and without phonons nothing is absorbed between the two. The calculated cell, of 24 atoms, is nearly 4 copies of a smaller one, whose bands it folds together, so the least direct gap here may be an indirect gap of that smaller cell.", "The transition across r²SCAN's least direct gap is forbidden or nearly so: its Kane energy 2|p|²/m is under 0.01 eV. The first transition at that point whose mean Kane energy is 1 eV or more lies 2.89 eV higher. But absorption is strong just above that gap, so the transition across the least direct gap doesn't describe the edge.", "Some polarisation reaches 1 per μm at 1.86 eV, and at 2.00 eV all of them do, a spread of 0.14 eV. By axis, it is first reached at 1.86 eV along a, 1.87 eV along b and 2.00 eV along c.", "Up to 9 eV, the mean ε₂, smoothed by 0.1 eV, has peaks of 7.9 at 2.1 eV, 4.1 at 3.5 eV and 6.0 at 6.2 eV.", "Light of 589 nm lies above the direct gap, so the index there is the real part of a complex one, which we haven't tested and which can change fast with the wavelength. The mean index doesn't rise from 656 nm to 486, where it is 3.87 and 2.39, so it has no Abbe number.", "Sunlight (AM1.5G) offers 20.0 mA/cm² above the band gap of 1.79 eV, of which a film 500 nm thick on a mirror, with no reflection at its front, absorbs 17.9. With only the radiative loss of a perfect absorber with that gap, a film's efficiency would be 24.5%. That is as uncertain as the absorption near the edge.", "The shift exceeds the gap that it corrects, so the strength of the absorption near the edge is uncertain. Where that absorption is strong, the index is uncertain too, even at long wavelengths. In a magnet one shift for all transitions is crude, and those within an ion's own shell, which colour many such crystals, are missing. With Np, spin–orbit coupling could lower the edge by anything from almost nothing to about 1.2 eV, and no value from this spectrum is corrected for that. If p, d or f levels of Np form a band edge, spin–orbit coupling mixes them, which can brighten a weak or forbidden transition, though not one that parity forbids, and can shrink the spread between polarisations. r²SCAN misplaces the f levels of Np, so the transitions from or to them are unreliable.", "The remaining notes are on the crystal's structure and ground state.", "The crystal's relaxation began in space group P4/nmm with 6 atoms in the primitive cell, and didn't keep that symmetry."]}, "run_times": {"this_property": ["HSE06 single point with band energies, 2 runs (24 atoms, 30 k-points, bands at 8 k-points, spin-polarised): 15 min each on 16 vCPUs (Intel Xeon).", "PBEsol+U single point, 2 runs (24 atoms, 8 k-points, spin-polarised): 17 s to 2.8 min each on 4 vCPUs (AMD EPYC).", "PBEsol+U search for the lowest filling of the orbitals (24 atoms, 8 k-points, spin-polarised, light settings): 5.3 min on 4 vCPUs (AMD EPYC).", "r²SCAN single point with independent-particle optics, 2 runs (24 atoms, 216 k-points, spin-polarised): 12 min (1 k-point for the optics, 124 empty bands) and 47 min (170 empty bands, k·p interpolation between the k-points) on 32 vCPUs (Intel Xeon).", "Together these used 40 vCPU-hours."]}}